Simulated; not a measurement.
{"formula": "MgIrPt2", "space_group": "Cmmm", "property": "plasma frequency and Fermi velocity", "method": {"name": "r²SCAN", "program": "The DFT code and BoltzTraP2 26.3.1", "known_error": "In our tests on 28 metals, its plasma frequencies missed the measured ones by 13% in the median and were mostly too high, most of all in the magnets Fe and FeSn, at 1.7 and 2.6 times the measured."}, "notes": ["BoltzTraP2 interpolated the bands from 504 irreducible k-points. The sums over the Fermi surface are at 300 K, without spin–orbit coupling. The plasma frequency is Drude's, unscreened. All electrons are taken to have one mean free path λ, which isn't calculated. Correlations that make electrons heavier are left out."], "structure": {"cell": {"a": 5.588, "b": 7.676, "c": 2.779}, "sites": [["Mg", "2a", 0, 0, 0], ["Ir", "2b", 0.5, 0, 0], ["Pt", "4f", 0.25, 0.25, 0.5]], "relaxed_in": "r²SCAN", "starting_structure": "a calculated one from the Alexandria database"}, "values": {"plasma_frequency_eV": 7.0, "rms_fermi_velocity_1e5_m_per_s": 6.48, "resistivity_times_mean_free_path_1e-16_ohm_m2": 6.86, "lowest_plasma_frequency_eV": 6.05, "highest_plasma_frequency_eV": 7.96, "resistivity_times_mean_free_path_along_best_axis_1e-16_ohm_m2": 5.6, "resistivity_times_mean_free_path_along_worst_axis_1e-16_ohm_m2": 9.04}, "ground_state": {"method": "r²SCAN", "program": "dft", "energy_above_hull_meV_per_atom": 71, "magnetic_order": "none"}, "notes_on_the_results": {"notes": ["The plasma frequency is 7.96 eV along c, 6.84 along a and 6.05 along b, with a root mean square of 7.00. On their own k-mesh, these sums have 0.66 states per eV and atom at the Fermi level.", "The resistivity times λ is 5.60 × 10⁻¹⁶ Ω m² along c, 6.74 along a and 9.04 along b, with a harmonic mean of 6.86."]}, "run_times": {"this_property": ["r²SCAN single point with band energies, 3 runs (4 atoms, 686 k-points): from 8 s (bands at 198 k-points) to 13 s (bands at 320 k-points) on 4 vCPUs (AMD EPYC), summing to 32 s.", "BoltzTraP2, band interpolation and Boltzmann transport, 2 runs (4 atoms, 6 bands): 14 s (504 irreducible k-points) and 17 s (198 irreducible k-points) on 4 vCPUs (AMD EPYC).", "Together these used 4.2 vCPU-minutes."]}}